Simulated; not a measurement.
{"formula": "FeAsO4", "space_group": "P2_1/c", "property": "magnetic ground state among collinear orders", "method": {"name": "r²SCAN+U (U = 2.5 eV on Fe)", "program": "dft", "known_error": "On oxides and halides with a U in our tests, it told rightly whether a magnet has a net moment or is an antiferromagnet in 158 of 184, missed measured ordered moments by 0.3 μB on average, and gave an order to 10 of 11 that really have none. Its competing phases and elements may have used one too. Put on one zero, their energies agreed within 0.13 meV per atom in nine of ten, but about one magnetic run in fifty ended in another state."}, "notes": ["The moments are spins alone, and a site's is that within a sphere whose radius is about 0.4 of its atom's shortest bond.", "A label such as O2 counts that element's sites, in the structure's order.", "In our tests on oxides, the gap in r²SCAN with a U missed measured ones by 0.5 eV on average, and was about as often too wide as too narrow."], "caution": "Some of these results are doubtful; see the notes after them.", "values": {"magnetic_order": "antiferromagnetic", "kind_of_order_is_decided_in_this_method": true, "net_moment_μB_per_formula_unit": 0.0, "site_moments_μB": {"Fe": [3.9, -3.9], "O2": [0.11, -0.11], "O3": [0.12, -0.12], "O4": [0.09, -0.09]}, "list_of_orders": [{"order": "the ground state's order (spins opposed in all of the Fe–Fe pairs at 3.31 Å, all at 4.02 Å and none at 4.24 Å)", "energy_meV_per_magnetic_atom": -33}, {"order": "spins opposed in all of the Fe–Fe pairs at 3.31 Å, none at 4.02 Å and none at 4.24 Å", "energy_meV_per_magnetic_atom": -33}, {"order": "spins opposed in all of the Fe–Fe pairs at 3.31 Å, all at 4.02 Å and all at 4.24 Å", "energy_meV_per_magnetic_atom": -27}, {"order": "spins opposed in all of the Fe–Fe pairs at 3.31 Å, none at 4.02 Å and all at 4.24 Å", "energy_meV_per_magnetic_atom": -27}, {"order": "parallel spins", "energy_meV_per_magnetic_atom": 0}]}, "structure": {"cell": {"a": 5.04, "b": 8.133, "c": 7.991, "beta": 113.24}, "sites": [["Fe", "4e", 0.0895, 0.0398, 0.3252], ["As", "4e", 0.3491, 0.7022, 0.5744], ["O", "4e", 0.1339, 0.6256, 0.0242], ["O", "4e", 0.2353, 0.5781, 0.3923], ["O", "4e", 0.308, 0.2365, 0.3673], ["O", "4e", 0.3268, 0.6038, 0.7524]], "relaxed_in": "r²SCAN+U (U = 2.5 eV on Fe)", "starting_structure": "a measured one from the Crystallography Open Database"}, "ground_state": {"method": "r²SCAN+U", "program": "dft", "energy_above_hull_meV_per_atom": 0}, "notes_on_the_results": {"notes": ["By their coarse meshes of k-points, the list's energies can be several meV off.", "Spins are opposed in all of the Fe–Fe pairs at 3.32 Å and in all at 4.03 Å. The spins form alternating (1 0 −1) layers, 2.4 Å apart.", "This is the lowest state found from 14 collinear starts. The list's distances and energies, per Fe, are from rougher runs with fewer k-points, on the structure relaxed from parallel spins. With the two compared states relaxed and with the full k-points, this state lies 34 meV per Fe below parallel spins. The list leaves out further states, from −26 up.", "By our own fit to the orders' energies, the couplings compete. So a non-collinear order, which this search leaves out, is likely to be lower."]}}